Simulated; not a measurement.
{"formula": "Ti9SnO20", "space_group": "C2/m", "property": "Seebeck coefficient against doping and temperature", "of": {"carriers": "electrons"}, "method": {"name": "Boltzmann equation at a constant relaxation time, on r²SCAN's bands with spin–orbit coupling", "program": "The DFT code and BoltzTraP2 26.3.1", "known_error": "In our only tests with gaps over 1 eV in r²SCAN, on three oxides and TiCoSb, whose gaps reach 2.2 eV, it fell short of all 14 measured coefficients, typically by a third."}, "notes": ["But for a few atoms, the crystal's cell is nearly 5 copies of a smaller one. The smaller cell's bands and phonon branches are folded into this one's zone, so a gap may be direct, or a state or mode lie at Γ, only by that folding.", "BoltzTraP2 interpolated the bands from 193 k-points that symmetry leaves distinct, and misses further points near the edges by about 5 meV.", "Each mass is that of one parabolic band with as many electrons and the same conductivity or Seebeck coefficient.", "The values without an axis are for grains of all orientations side by side. In so low a symmetry the axes are the conductivity's principal ones, which are found anew at each doping and temperature.", "While one sign of carrier conducts, the coefficient depends on how the relaxation time changes with energy, and not on its length. The second set of values has scattering in proportion to the density of states, which in doped crystals missed measurements by more, nearly always falling short, and sometimes had the wrong sign.", "Doping only moves the Fermi level in the static crystal's bands, which is crude at 10²¹ per cm³. Phonon drag and polarons are left out, and whether the crystal can be so doped or so heated isn't calculated.", "The remaining notes are on the crystal's structure and ground state.", "The gap in r²SCAN is typically 20 to 30% too narrow, by our tests."], "caution": "Some of these results are doubtful; see the notes after them.", "structure": {"cell": {"a": 13.591, "b": 6.521, "c": 7.188, "beta": 94.26}, "sites": [["Ti", "2a", 0, 0, 0], ["Ti", "4i", 0.2007, 0, 0.189], ["Ti", "4i", 0.2067, 0, 0.6928], ["Ti", "4i", 0.4005, 0, 0.4037], ["Ti", "4i", 0.3999, 0, 0.906], ["Sn", "2c", 0, 0, 0.5], ["O", "4g", 0, 0.3058, 0], ["O", "4i", 0.0625, 0, 0.2503], ["O", "4i", 0.139, 0, 0.9441], ["O", "4i", 0.2603, 0, 0.4545], ["O", "4i", 0.3383, 0, 0.1401], ["O", "4i", 0.4611, 0, 0.6543], ["O", "8j", 0.1054, 0.201, 0.6063], ["O", "8j", 0.1989, 0.3051, 0.1995]], "relaxed_in": "r²SCAN", "starting_structure": "a calculated one from the Materials Project"}, "values": {"net_doping_per_cm3": [1e+18, 1e+19, 1e+20, 1e+21], "seebeck_coefficient_microvolt_per_K": {"300 K": [-721, -523, -328, -147], "600 K": [-792, -594, -396, -199], "900 K": [-825, -627, -429, -231]}, "seebeck_coefficient_with_scattering_by_density_of_states_microvolt_per_K": {"300 K": [-583, -386, -204, -97], "600 K": [-727, -529, -334, -158], "900 K": [-783, -585, -387, -196]}, "seebeck_coefficient_by_axis_microvolt_per_K": {"best conducting": {"300 K": [-730, -532, -338, -157], "600 K": [-789, -591, -392, -192], "900 K": [-810, -611, -413, -211]}, "second": {"300 K": [-716, -518, -323, -140], "600 K": [-799, -601, -403, -211], "900 K": [-844, -646, -448, -252]}, "third": {"300 K": [-706, -508, -312, -132], "600 K": [-788, -589, -392, -198], "900 K": [-832, -634, -436, -240]}}, "conductivity_over_relaxation_time_1e18_per_ohm_m_s": {"300 K": [0.013, 0.13, 1.3, 12], "600 K": [0.01, 0.1, 1.0, 9.5], "900 K": [0.0082, 0.082, 0.82, 7.7]}, "conductivity_over_relaxation_time_by_axis_1e18_per_ohm_m_s": {"best conducting": {"300 K": [0.019, 0.19, 1.9, 18], "600 K": [0.016, 0.16, 1.5, 15], "900 K": [0.012, 0.12, 1.2, 11]}, "second": {"300 K": [0.013, 0.13, 1.2, 11], "600 K": [0.0098, 0.098, 0.98, 9.2], "900 K": [0.0085, 0.085, 0.84, 8.1]}, "third": {"300 K": [0.0072, 0.072, 0.7, 5.8], "600 K": [0.0051, 0.051, 0.51, 4.6], "900 K": [0.0042, 0.042, 0.41, 3.9]}}, "fermi_level_above_the_conduction_band_bottom_eV": {"300 K": [-0.14, -0.08, -0.02, 0.06], "600 K": [-0.35, -0.23, -0.11, 0.02], "900 K": [-0.58, -0.4, -0.22, -0.03]}, "conductivity_mass_in_electron_masses": {"300 K": [2.2, 2.2, 2.2, 2.4], "600 K": [2.8, 2.8, 2.8, 3.0], "900 K": [3.4, 3.4, 3.5, 3.6]}, "seebeck_mass_in_electron_masses": {"300 K": [5.8, 5.8, 5.9, 5.9], "600 K": [5.1, 5.1, 5.0, 4.8], "900 K": [4.4, 4.4, 4.3, 4.2]}, "highest_power_factor_over_relaxation_time_1e10_W_per_m_K2_s": {"300 K": 25, "600 K": 38, "900 K": 41}, "doping_at_that_power_factor_per_cm3": {"300 K": 8e+20, "600 K": 1e+21, "900 K": 1e+21}, "seebeck_coefficient_at_that_power_factor_microvolt_per_K": {"300 K": -162, "600 K": -199, "900 K": -231}, "gap_of_these_bands_eV": 2.27}, "ground_state": {"method": "r²SCAN", "program": "dft", "energy_above_hull_meV_per_atom": 23, "magnetic_order": "none"}, "notes_on_the_results": {"notes": ["The bands have a gap of 2.27 eV, against a gap of 2.27 eV without spin–orbit coupling.", "Within 0.3 eV of their bottom, the conduction bands have minima at the zone-boundary point k = (1, 0, 0) (one valley), at the zone-boundary point k = (0.5, 0.5, 0) (one valley, 0.03 eV higher), at the zone-boundary point k = (0.5, 0.5, 0) (2 valleys, 0.08 eV higher), at the zone-boundary point k = (1, 0, 0) (one valley, 0.15 eV higher) and further off at other points. Here k is in the reciprocal axes of the conventional cell. Valleys with a barrier of under 15 meV between them count as one.", "The highest power factor is sought among the dopings of 10¹⁷ to 10²¹ per cm³ that give the coefficient the carriers' own sign, and leave the Fermi level within 0.5 eV of the gap. At 600 and 900 K it is still rising at one of those limits."]}, "run_times": {"this_property": ["r²SCAN+SOC single point with band energies, 3 runs (30 atoms, 36 k-points): from 40 s (bands at 44 k-points) to 71 s (bands at 94 k-points) on 16 vCPUs (AMD EPYC), summing to 3.0 min.", "BoltzTraP2, band interpolation and Boltzmann transport (30 atoms, 27 bands, 193 irreducible k-points): 5 s on 4 vCPUs (AMD EPYC).", "BoltzTraP2, band interpolation and search for valleys (30 atoms, 27 bands, 193 irreducible k-points): 3 s on 4 vCPUs (AMD EPYC).", "Together these used 49 vCPU-minutes."]}}